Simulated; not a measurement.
{"formula": "Na2ZnBr4", "space_group": "Pnma", "property": "band gap", "method": {"name": "HSE06, without phonons or spin–orbit coupling, but for the values that name the coupling", "program": "dft", "known_error": "In our tests on ten ionic halides to which it gave 4 to 6 eV, HSE06 was 1.1 to 2.6 eV narrower than the measured band gap."}, "notes": ["The change that spin–orbit coupling makes to the gap is from HSE06 made self-consistent with it."], "caution": "The crystal's structure or ground state is in some doubt; see the notes after the results.", "structure": {"cell": {"a": 14.264, "b": 8.386, "c": 6.713}, "sites": [["Na", "4a", 0, 0, 0], ["Na", "4c", 0.2323, 0.25, 0.4897], ["Zn", "4c", 0.4101, 0.25, 0.9033], ["Br", "4c", 0.0671, 0.25, 0.7378], ["Br", "4c", 0.4094, 0.25, 0.258], ["Br", "8d", 0.1671, 0.5216, 0.254]], "relaxed_in": "r²SCAN+rVV10", "starting_structure": "a measured one from the Crystallography Open Database"}, "values": {"band_gap_eV": 5.13, "gap_type": "direct", "valence_top_at": "Γ", "conduction_bottom_at": "Γ", "least_direct_gap_eV": 5.13, "band_gap_with_spin_orbit_eV": 4.96, "least_direct_gap_with_spin_orbit_eV": 4.96}, "ground_state": {"method": "r²SCAN+rVV10", "program": "dft", "energy_above_hull_meV_per_atom": 0, "band_gap_eV": 4.43, "magnetic_order": "none"}, "notes_on_the_results": {"notes": ["The remaining notes are on the crystal's structure and ground state.", "Learned potentials relaxed some other structures of this formula and put them higher, and DFT didn't calculate them, so one may still be lower."]}, "run_times": {"this_property": ["HSE06 single point with band energies, 2 runs (28 atoms): 31 s (8 k-points, bands at 4 k-points) and 35 s (6 k-points, bands at 6 k-points) on 32 vCPUs (AMD EPYC).", "r²SCAN+SOC single point with band energies (28 atoms, 8 k-points, with a search for the band edges over many further k-points): 31 s on 16 vCPUs (AMD EPYC).", "HSE06+SOC single point (28 atoms, 6 k-points): 37 s on 32 vCPUs (AMD EPYC).", "r²SCAN single point, 2 runs (28 atoms): 16 s (12 k-points) and 25 s (48 k-points) on 4 vCPUs (Intel Xeon 6975P-C).", "r²SCAN single point with band energies, 2 runs (28 atoms, 12 k-points): 6 s (bands at 7 k-points) and 65 s (bands at 72 k-points) on 16 vCPUs (AMD EPYC).", "Together these used 85 vCPU-minutes."]}}